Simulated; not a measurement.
{"formula": "Cs2TcF7", "space_group": "C2/c", "property": "relaxed structure and formation energy", "method": {"name": "r²SCAN", "program": "dft", "known_error": "On oxides and halides in our tests, it missed measured formation enthalpies by 0.07 eV per atom and volumes by 1% on average. Its competing phases and elements may have used any of our builds. Put on one zero, their energies agreed within 0.13 meV per atom in nine of ten, but about one magnetic run in fifty ended in another state."}, "notes": ["The hull is built from a list of measured and predicted phases of these elements, in the same method. Most of those were relaxed by a learned potential and then loosely by DFT, which in a few left the potential's cell as it was.", "In our tests the cohesive energies of 22 transition metals missed by 0.4 eV per atom on average, and a compound carries its elements' errors in proportion.", "The density takes Tc's mass number as 98.", "A label such as F1 counts that element's sites, in the structure's order.", "The formation energy is relative to bcc Cs, hcp Tc and F₂ molecules.", "Our list of phases has no other structure of this formula, so none was compared.", "Technetium has no stable isotope, so this crystal is radioactive.", "r²SCAN can choose the wrong magnetic order, or give one to a crystal that really has none."], "caution": "Some of these results are doubtful; see the notes after them.", "values": {"formation_energy_eV_per_atom": -2.721, "energy_above_hull_meV_per_atom": 0, "cohesive_energy_eV_per_atom": 4.1, "band_gap_eV": 2.28, "gap_is_direct": false, "least_direct_gap_eV": 2.29, "density_g_per_cm3": 4.48, "volume_Å3_per_atom": 18.39, "magnetic_order": "antiferromagnetic", "kind_of_order_is_decided_in_this_method": false, "net_moment_μB_per_formula_unit": 0.0, "dimensions_of_bonding": 3, "is_polar": false, "nearest_neighbours_Å": {"Tc–F": 1.92, "Cs–F": 2.9}, "neighbours": {"Cs": "11 F at 2.90 to 3.53 Å [1 more F at 3.82 Å]", "Tc": "7 F (2 at 1.92, 3 at 1.94 and 2 at 1.95 Å) [TcF₇ pentagonal bipyramid]", "F1": "1 Tc at 1.94 Å and 2 Cs at 2.90 Å", "F2": "1 Tc at 1.95 Å and 4 Cs at 3.14 to 3.53 Å", "F3": "1 Tc at 1.92 Å and 2 Cs at 2.99 and 3.01 Å", "F4": "1 Tc at 1.94 Å and 4 Cs at 3.23 to 3.40 Å"}, "lowest_mixture_of_other_formulas": [{"formula": "Cs3TcF8", "space_group": "P6_3mc", "share_of_atoms": 0.6, "formation_energy_eV_per_atom": -2.767, "structure_is_by_analogy": true}, {"formula": "CsTcF6", "space_group": "R-3m", "share_of_atoms": 0.4, "formation_energy_eV_per_atom": -2.62, "structure_is_by_analogy": true}], "energy_above_that_mixture_meV_per_atom": -13}, "structure": {"cell": {"a": 15.293, "b": 6.439, "c": 10.464, "beta": 134.44}, "sites": [["Cs", "8f", 0.1685, 0.0455, 0.2544], ["Tc", "4e", 0, 0.529, 0.25], ["F", "4e", 0, 0.8304, 0.25], ["F", "8f", 0.069, 0.2835, 0.4035], ["F", "8f", 0.0755, 0.3795, 0.9836], ["F", "8f", 0.1562, 0.4651, 0.8223]], "relaxed_in": "r²SCAN", "before_relaxation": {"source": "a calculated one from the Alexandria database", "space_group": "C2/c", "cell": {"a": 15.343, "b": 6.683, "c": 10.886, "beta": 134.43}, "sites": [["Cs", "8f", 0.1697, 0.0653, 0.2615], ["Tc", "4e", 0, 0.5435, 0.25], ["F", "4e", 0, 0.8387, 0.25], ["F", "8f", 0.0692, 0.3025, 0.3995], ["F", "8f", 0.0814, 0.3669, 0.9804], ["F", "8f", 0.1554, 0.4548, 0.8134]]}}, "notes_on_the_results": {"notes": ["DFT reaches this structure both by itself and after a learned potential has taken the relaxation's first steps. No distortion of lower symmetry was looked for, except any that an order of spins or orbitals brings, so the crystal may be unstable against one.", "The lowest orders that were compared lie within 1 meV per magnetic atom of each other, so in this method the crystal would order only below about 10 K, if at all, unless other pairs of spins couple more strongly.", "The magnetic order is undecided, since the lowest states are too close to rank with confidence.", "The band gap is indirect, from the zone-boundary point k = (1, 0, −0.5) to the zone-boundary point k = (0.5, 0.5, −0.5). The least direct gap lies at a point near k = (1, 0.33, −0.5). Here k is in the reciprocal axes of the conventional cell.", "Without a U, the gap in r²SCAN of a compound with moments on an open d shell can be several times too narrow."]}, "run_times": {"relaxation_and_ground_state": ["The learned potential PET-MAD, first guess at the structure, which DFT may not use (20 atoms): 15 s on 4 vCPUs (Intel Xeon).", "r²SCAN single point, 11 runs (spin-polarised): from 5 s (20 atoms, 36 k-points) to 34 s (20 atoms, 108 k-points) on 16 vCPUs, summing to 2.3 min.", "r²SCAN single point, 7 runs (20 atoms, light settings): from 6 s (18 k-points) to 14 s (18 k-points, spin-polarised) on 4 vCPUs, summing to 72 s.", "r²SCAN relaxation, 2 runs (20 atoms, spin-polarised): 13 s (18 k-points, 7 steps) and 21 s (36 k-points, 5 steps) on 16 vCPUs (Intel Xeon).", "r²SCAN single point with band energies, 2 runs (20 atoms, 108 k-points, spin-polarised): 41 s (bands at 23 k-points) and 49 s (bands at 66 k-points) on 16 vCPUs (Intel Xeon).", "Together these used 75 vCPU-minutes."]}}